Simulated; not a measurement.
{"formula": "La10Bi3Sb3", "space_group": "P-62m", "property": "plasma frequency and Fermi velocity", "method": {"name": "r²SCAN+rVV10", "program": "The DFT code and BoltzTraP2 26.3.1", "known_error": "In our tests on 28 metals, its plasma frequencies missed the measured ones by 13% in the median and were mostly too high, most of all in the magnets Fe and FeSn, at 1.7 and 2.6 times the measured."}, "notes": ["BoltzTraP2 interpolated the bands from 560 irreducible k-points. The sums over the Fermi surface are at 300 K, without spin–orbit coupling. The plasma frequency is Drude's, unscreened. All electrons are taken to have one mean free path λ, which isn't calculated. Correlations that make electrons heavier are left out.", "These are the figures of the magnetic order that is given, and can change much with that order."], "caution": "The crystal's structure or ground state is in some doubt; see the notes after the results.", "values": {"plasma_frequency_eV": 2.17, "rms_fermi_velocity_1e5_m_per_s": 3.19, "resistivity_times_mean_free_path_1e-16_ohm_m2": 39.0, "lowest_plasma_frequency_eV": 1.73, "highest_plasma_frequency_eV": 2.85, "resistivity_times_mean_free_path_along_best_axis_1e-16_ohm_m2": 25.5, "resistivity_times_mean_free_path_along_worst_axis_1e-16_ohm_m2": 53.1, "spin_polarisation_of_current_percent": 54}, "structure": {"cell": {"a": 9.614, "c": 6.67}, "sites": [["La", "3f", 0.2545, 0, 0], ["La", "3g", 0.7471, 0, 0.5], ["La", "4h", "1/3", "2/3", 0.2561], ["Bi", "3f", 0.6155, 0, 0], ["Sb", "3g", 0.3832, 0, 0.5]], "relaxed_in": "r²SCAN+rVV10", "starting_structure": "a calculated one from the Alexandria database"}, "ground_state": {"method": "r²SCAN+rVV10", "program": "dft", "energy_above_hull_meV_per_atom": 16, "magnetic_order": "ferromagnetic", "kind_of_order_is_decided_in_this_method": false}, "notes_on_the_results": {"notes": ["The plasma frequency is 1.73 eV in the ab plane and 2.85 along c, with a root mean square of 2.17.", "The resistivity times λ is 53.1 × 10⁻¹⁶ Ω m² in the ab plane and 25.5 along c, with a harmonic mean of 39.0.", "The mean plasma frequency is 1.90 eV for the majority spin and 1.04 eV for the minority spin, which add in squares. In these sums the two spins have 0.30 and 0.30 states per eV and atom, with root-mean-square velocities of 3.96 and 2.15 × 10⁵ m/s. With one relaxation time, the current's spin polarisation is 54%, in favour of the majority spin.", "The remaining notes are on the crystal's structure and ground state.", "The magnetic order is undecided, since the lowest states are too close to rank with confidence. DFT often gives a metal weak moments that the real one lacks, so this one's may not be real."]}, "run_times": {"this_property": ["r²SCAN+rVV10 single point with band energies, 9 runs (16 atoms, 288 k-points, spin-polarised): from 1.8 min (bands at 20 k-points) to 6.8 min (bands at 560 k-points) on 16 vCPUs (AMD EPYC), summing to 39 min.", "BoltzTraP2, band interpolation and Boltzmann transport, 5 runs (16 atoms): from 5 s (20 bands, 48 irreducible k-points) to 10 s (20 bands, 560 irreducible k-points) on 4 vCPUs (AMD EPYC), summing to 36 s.", "Together these used 10 vCPU-hours."]}}